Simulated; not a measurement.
{"formula": "La6Ir2TeSe3", "space_group": "C2/m", "property": "electric field gradients and quadrupole couplings", "method": {"name": "r²SCAN+rVV10", "program": "dft", "known_error": "These runs use's own PAW data, which differ from the ground state's."}, "notes": ["The gradients are for atoms at rest. Vzz is the tensor's principal value of largest size. A coupling is the size of eQVzz/h, for the isotope's tabulated quadrupole moment Q (Stone, IAEA, INDC(NDS)-0833, 2021). A site's number counts its element's sites in the structure's order.", "Spin–orbit coupling is left out, which can move the gradients at and beside Ir and Te. In our tests it moved some heavy elements' by next to nothing, and Bi's in Bi₂Se₃ by over half."], "caution": "Some of these results are doubtful; see the notes after them.", "values": {"sites": {"La1": {"Vzz_1e21_V_per_m2": -5.76, "asymmetry": 0.22, "isotope": "139La", "quadrupole_coupling_size_MHz": 28.7, "highest_NQR_line_MHz": 6.12}, "La2": {"Vzz_1e21_V_per_m2": -2.84, "asymmetry": 0.66, "isotope": "139La", "quadrupole_coupling_size_MHz": 14.2, "highest_NQR_line_MHz": 2.89}, "La3": {"Vzz_1e21_V_per_m2": 2.11, "asymmetry": 0.6, "isotope": "139La", "quadrupole_coupling_size_MHz": 10.5, "highest_NQR_line_MHz": 2.16}, "Ir": {"Vzz_1e21_V_per_m2": 19.7, "asymmetry": 0.71, "Vzz_axis": "towards a neighbouring La", "isotope": "191Ir", "quadrupole_coupling_size_MHz": 389, "highest_NQR_line_MHz": 210}, "Te": {"Vzz_1e21_V_per_m2": 2.65, "asymmetry": 0.44}, "Se1": {"Vzz_1e21_V_per_m2": 0.62, "asymmetry": 0.18}, "Se2": {"Vzz_1e21_V_per_m2": -1.13, "asymmetry": 0.84}}}, "structure": {"cell": {"a": 18.914, "b": 4.253, "c": 8.954, "beta": 104.97}, "sites": [["La", "4i", 0.1751, 0, 0.5732], ["La", "4i", 0.1755, 0, 0.1149], ["La", "4i", 0.485, 0, 0.7289], ["Ir", "4i", 0.3311, 0, 0.6643], ["Te", "2a", 0, 0, 0], ["Se", "2c", 0, 0, 0.5], ["Se", "4i", 0.3422, 0, 0.1606]], "relaxed_in": "r²SCAN+rVV10", "starting_structure": "a calculated one from the Alexandria database"}, "ground_state": {"method": "r²SCAN+rVV10", "program": "dft", "energy_above_hull_meV_per_atom": 22, "magnetic_order": "none"}, "notes_on_the_results": {"notes": ["By Löwdin's projections in the DFT code, Ir's d orbitals hold 8.14 electrons, and dxy + dx²−y² − (dxz + dyz)/2 − dz² is +0.06, with z along the axis of Vzz. These counts move charge from anions to cations, so they compare only between sites with like neighbours, and to about 0.03 electron. A positive imbalance makes Vzz more positive, but uneven p orbitals, which aren't counted, often outweigh it.", "The gradient at Ir is less sure than the known error says.", "At La1, La2, La3, Te, Se1 and Se2, a coarser mesh of k-points may change the gradient by up to a quarter, or by 0.04 × 10²¹ V/m² where it is small.", "Where the asymmetry is near 1, Vzz's sign and axis say little."]}, "run_times": {"this_property": ["r²SCAN+rVV10 single point with electric field gradients (12 atoms, 525 k-points): 2.4 min on 4 vCPUs (Intel Xeon).", "r²SCAN+rVV10 single point with electric field gradients on a coarser k-mesh as a check (12 atoms, 288 k-points): 3.4 min on 4 vCPUs (Intel Xeon).", "r²SCAN+rVV10 single point (12 atoms, 288 k-points): 39 s on 16 vCPUs (AMD EPYC).", "Together these used 34 vCPU-minutes."]}}